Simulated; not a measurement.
{"formula": "PbIr2O6", "space_group": "P-31m", "property": "orbital make-up of the electronic states", "method": {"name": "r²SCAN, with Löwdin's projections of the states", "program": "our DFT code", "known_error": "In our tests on 61 crystals, our DFT code and VASP agreed within 0.05 eV on a centre and 1 point on a share nine times in ten, but another choice of orbitals often changes a share by 10 to 60% of itself, and typically moves a centre by 0.1 eV, or by 0.3 for an early metal's d and 0.7 for a metal's p."}, "notes": ["Our DFT code projects the states on free atoms' orbitals, made orthogonal by Löwdin's method, and our own script averages over energy, so counts and shares are approximate.", "A shell's centre is the mean energy of the middle 80% of its filled states, over all its element's atoms, and its marks are the means around their 10% and 90% points. Its count includes its share of the bonds, so a formally empty shell has one too.", "What a shell has below the lowest energy that is counted, as in the 2s bands of N, O and F, is left out, so its count can be short.", "Energies are from the Fermi level, and states are counted down to −12 eV, or −17 for Pb 6s. A shell may have gaps between its marks, so its centre is a mean and needn't be a level. Weight in a distant band can pull a mark far out, and the centre too.", "Densities of states are of both spins, and are converged to about 5%, except beside narrow peaks and in dips. Those at the Fermi level are averaged over about 0.1 eV, so beside a steep edge they take in its tail.", "The rest of the states lies in shells that aren't named, such as most elements' outer s, or in no orbital, as between the atoms. Most metals' empty p shells aren't projected on, so their neighbours' counts and shares take in part of that weight.", "These states are calculated without spin–orbit coupling, which would split Ir 5d and Pb 6p.", "The remaining notes are on the crystal's structure and ground state.", "Without a U, r²SCAN can turn an insulating oxide or halide with moments into a metal.", "r²SCAN can give a metal moments that are too large, or that the real one lacks, and can choose the wrong order."], "caution": "The crystal's structure or ground state is in some doubt; see the notes after the results.", "structure": {"cell": {"a": 5.293, "c": 5.017}, "sites": [["Pb", "1a", 0, 0, 0], ["Ir", "2d", "1/3", "2/3", 0.5], ["O", "6k", 0.3783, 0, 0.292]], "relaxed_in": "r²SCAN", "starting_structure": "a calculated one, made by putting other elements into a structure from the Materials Project or the Crystallography Open Database and relaxing it with the learned potential PET-OMat"}, "values": {"filled_shells": {"Pb 6s": {"electrons_per_atom": 1.8, "centre_eV": -6.3, "lower_mark_eV": -8.9, "upper_mark_eV": -1.7}, "Pb 6p": {"electrons_per_atom": 0.8, "centre_eV": -4.65, "lower_mark_eV": -7.4, "upper_mark_eV": -1.0}, "Ir 5d": {"electrons_per_atom": 6.4, "centre_eV": -4.14, "lower_mark_eV": -7.6, "upper_mark_eV": -0.4}, "O 2p": {"electrons_per_atom": 4.8, "centre_eV": -4.48, "lower_mark_eV": -7.4, "upper_mark_eV": -1.4}}, "states_at_the_fermi_level_per_eV_per_atom": 0.35, "mean_states_per_eV_per_atom_in_ranges_from_the_fermi_level": {"−1.5 to 0 eV": 0.54, "−0.3 to 0 eV": 0.55, "0 to 0.3 eV": 0.38, "0 to 1.5 eV": 0.29}, "shares_at_the_fermi_level_percent": {"Ir 5d": 48, "O 2p": 46, "Pb 6p": 3, "Pb 6s": 1, "the rest": 2}, "states_at_the_fermi_level_per_eV_per_atom_of_its_element": {"Pb 6s": 0.034, "Pb 6p": 0.089, "Ir 5d": 0.74, "O 2p": 0.24}}, "ground_state": {"method": "r²SCAN", "program": "our DFT code", "energy_above_hull_meV_per_atom": 73, "magnetic_order": "ferromagnetic"}, "notes_on_the_results": {"notes": ["Within 1.5 eV of the Fermi level the density of states, per eV and atom and averaged over about 0.1 eV, is highest (0.90) at −0.40 eV. It stays above half of that from −0.62 to −0.08 eV. Within 1.5 eV of the Fermi level it is lowest (0.038) at the upper end of that range.", "The remaining notes are on the crystal's structure and ground state.", "The Ir ions lie on a symmetry axis and, by a rough count from the net moment, may have their d level partly filled, and no run started from a Jahn–Teller distortion that alternates from ion to ion. So r²SCAN could have missed a gap that needs such a distortion, or an order of the orbitals or charges.", "The moments vanish in a run with spin–orbit coupling, so the magnetic order that is given may exist only without it."]}, "run_times": {"this_property": ["Our DFT code, r²SCAN single point with density of states (9 atoms, 448 k-points, 2,548-point k-mesh for the density of states, spin-polarised): 24 s on 16 vCPUs (Intel Xeon)."]}}